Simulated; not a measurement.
{"material": "amorphous Zn₀.₇Sc₀.₃O₀.₇N₀.₃ on 4H-SiC", "family": "amorphous insulators on GaN and silicon carbide", "design": {"channel": "4H-SiC", "host": "Zn", "guest": "Sc", "share": 0.3, "nitrogen": 0.3}, "what": "one cell of amorphous Zn₀.₇Sc₀.₃O₀.₇N₀.₃", "formula": "Sc20Zn47N20O47", "method": "Quenched from the melt with the learned potential PET-MAD, which also gave the vibrations, and relaxed with its cell in r²SCAN (our DFT code). The gap with vibrations is from one snapshot, so its difference from the gap at rest is noisy. A gap is at Γ. It passes over one filled level for every 20 anions, and up to as many empty ones that are spread over fewer than ten atoms. The optical permittivity is from r²SCAN in VASP.", "check_against_measurements": {"summary": "Barriers for holes were compared with 18 photoemission values from three groups, mostly of simple oxides on GaN. A change of insulator within one group's values was 0.63 eV off, against 1.03 eV for predicting no change, but among the metal oxides alone it was hardly better than predicting no change. Barriers for electrons failed the same check (1.6 eV off, no better than no change), and oxynitrides, the interface's own dipole and the other properties are unchecked.", "properties": {"barrier for holes": {"bar": "missed, with an error in a change of 0.63 eV, where 0.5 was allowed and predicting no change gives 1.03", "least_change_taken_as_resolved": "0.65 eV"}}, "failed": {"barrier for electrons": "an error in a change of 1.63 eV, against a bar of 0.50 and 1.60 for predicting no change"}}, "known_limit": "Against 12 measured cases on GaN and SiC, ten of this method's conduction edges were within about 0.8 eV, as often high as low. MgO's was about 3 eV too low, and that of an oxide of Al and Ti 1.5 eV too high. So a change in the barrier for electrons between insulators was no better than predicting none.", "caveats": ["By our own rule, a cell is partly crystallised if its cations' strongest Bragg peak is over half a perfect crystal's. Glassy ones have 0.15 to 0.4 of it, and some lie between.", "The hybrid's gaps of these glasses can miss those of real films by about 2 eV either way. Silica's is 9.9 eV against a measured 8.9 (Afanas'ev and Stesmans, 2000), and MgO's barriers on GaN are 2.3 eV for holes and 0.1 for electrons, against a measured 1.2 and 2.8 (Supardan and colleagues, 2019)."], "quench_ps": 15.3, "partly_crystallised": false, "density_g_cm3": 4.638, "optical_permittivity_zz": 4.719, "gap_ev": {"r2scan": 1.659, "hse06": 2.596, "dielectric_dependent_pbe0": 3.012, "dielectric_dependent_pbe0_with_vibrations": 2.91}, "cations": {"Sc": {"anions_around": 5.25, "median_bond_angstrom": 2.102}, "Zn": {"anions_around": 3.426, "median_bond_angstrom": 1.971}}, "largest_force_left_ev_angstrom": 0.051, "structure_from_learned_potential": {"lattice_angstrom": [[12.158, 0.0, 0.0], [0.0, 12.158, 0.0], [0.0, 0.0, 12.158]], "sites_fractional": [["Sc", 0.6831, 0.0214, 0.6836], ["O", 0.1721, 0.7128, 0.4345], ["O", 0.9184, 0.7565, 0.8821], ["Zn", 0.948, 0.9901, 0.6281], ["O", 0.5384, 0.7094, 0.7054], ["N", 0.3121, 0.8756, 0.6005], ["N", 0.7943, 0.8873, 0.6529], ["O", 0.9361, 0.7263, 0.3338], ["Sc", 0.5793, 0.4665, 0.1765], ["Sc", 0.6088, 0.9514, 0.3846], ["O", 0.0242, 0.8166, 0.1238], ["O", 0.0261, 0.3733, 0.7168], ["O", 0.498, 0.5046, 0.8594], ["N", 0.3998, 0.5107, 0.5767], ["Sc", 0.5302, 0.6314, 0.5672], ["O", 0.7567, 0.8792, 0.4114], ["O", 0.8088, 0.716, 0.1323], ["Sc", 0.1679, 0.4271, 0.6578], ["Zn", 0.2852, 0.2213, 0.4731], ["O", 0.9743, 0.9682, 0.7881], ["N", 0.6856, 0.4964, 0.0423], ["O", 0.596, 0.0185, 0.5372], ["Sc", 0.0078, 0.9881, 0.1229], ["Sc", 0.1561, 0.4208, 0.3432], ["Zn", 0.903, 0.7757, 0.5954], ["Sc", 0.2836, 0.5882, 0.4785], ["Zn", 0.4321, 0.8318, 0.7035], ["Sc", 0.2806, 0.7344, 0.2968], ["O", 0.4251, 0.4499, 0.1291], ["Zn", 0.2467, 0.665, 0.8409], ["Zn", 0.8291, 0.2281, 0.5301], ["O", 0.1402, 0.5035, 0.5081], ["Sc", 0.7217, 0.295, 0.0767], ["O", 0.095, 0.3541, 0.9735], ["Zn", 0.1167, 0.1696, 0.27], ["O", 0.3545, 0.872, 0.0623], ["Zn", 0.5157, 0.156, 0.5453], ["Zn", 0.9397, 0.2199, 0.0797], ["O", 0.9846, 0.572, 0.0546], ["Sc", 0.014, 0.6658, 0.1941], ["Zn", 0.395, 0.1008, 0.0277], ["O", 0.622, 0.8234, 0.2437], ["Zn", 0.0223, 0.2847, 0.8519], ["Sc", 0.1929, 0.8267, 0.0811], ["Zn", 0.4104, 0.4659, 0.7241], ["Zn", 0.0438, 0.2247, 0.6539], ["Zn", 0.033, 0.6386, 0.9162], ["N", 0.3694, 0.1476, 0.6151], ["O", 0.572, 0.7784, 0.4793], ["N", 0.7264, 0.4156, 0.738], ["Zn", 0.4168, 0.8456, 0.4865], ["Zn", 0.0566, 0.8695, 0.8744], ["Zn", 0.0392, 0.4225, 0.1113], ["N", 0.3408, 0.0505, 0.8882], ["O", 0.133, 0.1756, 0.7902], ["N", 0.5701, 0.0035, 0.0587], ["N", 0.1259, 0.574, 0.7887], ["Zn", 0.8282, 0.8607, 0.8032], ["O", 0.7347, 0.0004, 0.8532], ["N", 0.9095, 0.6177, 0.5873], ["Zn", 0.699, 0.8226, 0.5525], ["Sc", 0.3863, 0.4112, 0.9484], ["Zn", 0.1813, 0.0725, 0.8952], ["O", 0.3708, 0.757, 0.8377], ["Zn", 0.4065, 0.0703, 0.7478], ["N", 0.2964, 0.3789, 0.7947], ["N", 0.581, 0.2938, 0.1968], ["Zn", 0.7908, 0.5266, 0.6468], ["N", 0.0796, 0.149, 0.1216], ["Zn", 0.5735, 0.9836, 0.9032], ["Zn", 0.7036, 0.462, 0.4217], ["Zn", 0.6859, 0.6568, 0.05], ["O", 0.2237, 0.8824, 0.2453], ["Zn", 0.2914, 0.0236, 0.5503], ["Zn", 0.6532, 0.4457, 0.8809], ["N", 0.889, 0.3618, 0.1432], ["O", 0.3355, 0.3251, 0.3615], ["Sc", 0.2841, 0.539, 0.149], ["O", 0.5766, 0.7462, 0.9862], ["O", 0.6522, 0.0933, 0.3104], ["N", 0.0201, 0.872, 0.5406], ["O", 0.1244, 0.9632, 0.9937], ["O", 0.3996, 0.6956, 0.4242], ["N", 0.7891, 0.3266, 0.4099], ["N", 0.2084, 0.0925, 0.401], ["O", 0.189, 0.4011, 0.1758], ["Zn", 0.0076, 0.5899, 0.6971], ["O", 0.7867, 0.1495, 0.1218], ["Sc", 0.5081, 0.8347, 0.1082], ["Zn", 0.6475, 0.3412, 0.6233], ["Zn", 0.8882, 0.8039, 0.0291], ["Zn", 0.8889, 0.0628, 0.8804], ["O", 0.343, 0.2674, 0.0369], ["Zn", 0.5104, 0.6688, 0.8605], ["O", 0.2785, 0.546, 0.3215], ["O", 0.0339, 0.5318, 0.3068], ["O", 0.1865, 0.2848, 0.5813], ["Sc", 0.3997, 0.2928, 0.2014], ["Zn", 0.9723, 0.9125, 0.4002], ["O", 0.186, 0.6758, 0.1676], ["Sc", 0.3121, 0.0103, 0.288], ["O", 0.4263, 0.7053, 0.2034], ["N", 0.9149, 0.9683, 0.268], ["O", 0.6604, 0.2828, 0.9311], ["Sc", 0.5398, 0.6997, 0.3213], ["O", 0.4385, 0.9381, 0.3578], ["N", 0.9524, 0.136, 0.5629], ["O", 0.8916, 0.2163, 0.9094], ["Sc", 0.022, 0.6273, 0.4434], ["Zn", 0.4384, 0.3888, 0.48], ["Zn", 0.1693, 0.834, 0.5483], ["O", 0.6686, 0.5563, 0.5408], ["Sc", 0.8094, 0.8177, 0.272], ["O", 0.3916, 0.1214, 0.191], ["O", 0.0541, 0.287, 0.3552], ["Zn", 0.8026, 0.0731, 0.2664], ["O", 0.1507, 0.7563, 0.932], ["Zn", 0.3471, 0.8951, 0.9066], ["Zn", 0.6448, 0.2612, 0.3546], ["Zn", 0.0693, 0.1311, 0.4649], ["Zn", 0.7292, 0.0196, 0.0391], ["Zn", 0.7671, 0.2698, 0.8055], ["Zn", 0.1753, 0.4524, 0.8824], ["N", 0.5642, 0.2978, 0.4956], ["Zn", 0.2762, 0.2362, 0.7231], ["Zn", 0.904, 0.3405, 0.303], ["Zn", 0.5681, 0.1227, 0.1722], ["O", 0.8778, 0.9671, 0.0213], ["O", 0.5304, 0.9648, 0.7552], ["O", 0.2827, 0.5344, 0.9798], ["O", 0.6131, 0.5513, 0.3119], ["Zn", 0.186, 0.2529, 0.0623], ["O", 0.7309, 0.1802, 0.6678], ["Zn", 0.8406, 0.502, 0.0747]]}, "structure_after_r2scan": {"lattice_angstrom": [[12.002, -0.055, -0.12], [-0.055, 12.276, 0.121], [-0.12, 0.121, 12.163]], "sites_fractional": [["Sc", 0.6828, 0.0189, 0.6832], ["O", 0.1713, 0.7122, 0.436], ["O", 0.9106, 0.7551, 0.8865], ["Zn", 0.9433, 0.989, 0.6314], ["O", 0.542, 0.7103, 0.7072], ["N", 0.3165, 0.8745, 0.5976], ["N", 0.7959, 0.8878, 0.654], ["O", 0.9365, 0.7264, 0.3349], ["Sc", 0.5816, 0.4666, 0.1756], ["Sc", 0.6116, 0.9517, 0.3828], ["O", 0.0229, 0.8175, 0.1262], ["O", 0.0227, 0.3714, 0.7116], ["O", 0.4988, 0.5094, 0.8616], ["N", 0.4007, 0.5094, 0.5773], ["Sc", 0.5303, 0.6327, 0.5697], ["O", 0.7629, 0.8811, 0.412], ["O", 0.8138, 0.7143, 0.1363], ["Sc", 0.1679, 0.4254, 0.6563], ["Zn", 0.2841, 0.222, 0.4743], ["O", 0.9737, 0.9702, 0.7921], ["N", 0.6848, 0.4976, 0.0407], ["O", 0.5955, 0.015, 0.5354], ["Sc", 0.0117, 0.9881, 0.1264], ["Sc", 0.1569, 0.4211, 0.3418], ["Zn", 0.9058, 0.7736, 0.5985], ["Sc", 0.2832, 0.5876, 0.4778], ["Zn", 0.4344, 0.8312, 0.7042], ["Sc", 0.2782, 0.7351, 0.2972], ["O", 0.425, 0.4507, 0.1288], ["Zn", 0.2481, 0.6621, 0.8499], ["Zn", 0.8277, 0.2297, 0.5296], ["O", 0.1395, 0.5019, 0.5053], ["Sc", 0.7215, 0.2957, 0.0776], ["O", 0.0945, 0.3499, 0.9717], ["Zn", 0.1186, 0.1715, 0.273], ["O", 0.3538, 0.8692, 0.061], ["Zn", 0.5185, 0.1536, 0.5455], ["Zn", 0.9408, 0.2193, 0.0785], ["O", 0.9857, 0.5709, 0.0522], ["Sc", 0.0072, 0.6646, 0.1927], ["Zn", 0.3972, 0.1027, 0.0265], ["O", 0.6253, 0.8233, 0.245], ["Zn", 0.0207, 0.2831, 0.8475], ["Sc", 0.1911, 0.8259, 0.0798], ["Zn", 0.4133, 0.4667, 0.7265], ["Zn", 0.0445, 0.2247, 0.6476], ["Zn", 0.0294, 0.6393, 0.9125], ["N", 0.3697, 0.1482, 0.6142], ["O", 0.5756, 0.7772, 0.4775], ["N", 0.7236, 0.4144, 0.7381], ["Zn", 0.4204, 0.845, 0.4852], ["Zn", 0.0552, 0.8694, 0.875], ["Zn", 0.0424, 0.4206, 0.1068], ["N", 0.3402, 0.049, 0.8885], ["O", 0.1333, 0.1774, 0.7879], ["N", 0.5667, 0.0067, 0.0602], ["N", 0.1248, 0.5733, 0.791], ["Zn", 0.8234, 0.8591, 0.8057], ["O", 0.7332, 0.9972, 0.8535], ["N", 0.908, 0.6168, 0.5841], ["Zn", 0.703, 0.8229, 0.5516], ["Sc", 0.387, 0.4151, 0.9499], ["Zn", 0.1781, 0.0711, 0.8919], ["O", 0.3715, 0.7582, 0.8389], ["Zn", 0.4043, 0.0697, 0.7482], ["N", 0.2965, 0.38, 0.7952], ["N", 0.5811, 0.295, 0.197], ["Zn", 0.7905, 0.5248, 0.6471], ["N", 0.0817, 0.1485, 0.1238], ["Zn", 0.573, 0.9839, 0.9044], ["Zn", 0.7054, 0.4638, 0.4218], ["Zn", 0.6896, 0.6564, 0.0511], ["O", 0.2213, 0.8831, 0.2431], ["Zn", 0.2926, 0.0225, 0.5504], ["Zn", 0.6543, 0.4466, 0.8804], ["N", 0.8901, 0.3601, 0.1378], ["O", 0.3316, 0.3268, 0.3601], ["Sc", 0.2861, 0.5439, 0.1491], ["O", 0.579, 0.749, 0.9894], ["O", 0.6553, 0.0946, 0.3114], ["N", 0.0209, 0.8745, 0.547], ["O", 0.1239, 0.9636, 0.9949], ["O", 0.4014, 0.6949, 0.4255], ["N", 0.7901, 0.331, 0.4087], ["N", 0.2093, 0.0915, 0.4017], ["O", 0.1921, 0.4056, 0.1748], ["Zn", 0.0067, 0.5857, 0.696], ["O", 0.787, 0.1507, 0.123], ["Sc", 0.5087, 0.8353, 0.1093], ["Zn", 0.6448, 0.3419, 0.6221], ["Zn", 0.8864, 0.808, 0.0306], ["Zn", 0.8872, 0.0609, 0.8831], ["O", 0.3453, 0.2689, 0.0356], ["Zn", 0.5135, 0.6725, 0.8628], ["O", 0.2787, 0.5485, 0.3212], ["O", 0.0298, 0.5312, 0.3046], ["O", 0.1875, 0.2865, 0.5813], ["Sc", 0.3969, 0.2953, 0.202], ["Zn", 0.9691, 0.9128, 0.4059], ["O", 0.1838, 0.6766, 0.1673], ["Sc", 0.3103, 0.0104, 0.2866], ["O", 0.4251, 0.7047, 0.2048], ["N", 0.9181, 0.9702, 0.27], ["O", 0.6573, 0.2844, 0.9317], ["Sc", 0.5421, 0.6983, 0.3224], ["O", 0.4393, 0.935, 0.3528], ["N", 0.9501, 0.1329, 0.5602], ["O", 0.8904, 0.2132, 0.9075], ["Sc", 0.0202, 0.6229, 0.4419], ["Zn", 0.4368, 0.3894, 0.482], ["Zn", 0.1703, 0.8324, 0.5497], ["O", 0.6654, 0.5545, 0.5387], ["Sc", 0.8111, 0.8191, 0.2721], ["O", 0.3911, 0.124, 0.1922], ["O", 0.0548, 0.289, 0.3507], ["Zn", 0.8071, 0.0762, 0.2682], ["O", 0.1487, 0.7569, 0.9305], ["Zn", 0.3462, 0.8943, 0.9055], ["Zn", 0.6442, 0.2637, 0.3543], ["Zn", 0.0675, 0.117, 0.4652], ["Zn", 0.7278, 0.0225, 0.0438], ["Zn", 0.7622, 0.2674, 0.8063], ["Zn", 0.1736, 0.4504, 0.8821], ["N", 0.5627, 0.2962, 0.4938], ["Zn", 0.2798, 0.238, 0.723], ["Zn", 0.9041, 0.344, 0.3001], ["Zn", 0.5669, 0.1259, 0.1734], ["O", 0.876, 0.9684, 0.0257], ["O", 0.5288, 0.964, 0.7557], ["O", 0.2825, 0.5378, 0.9776], ["O", 0.6168, 0.5526, 0.3081], ["Zn", 0.188, 0.2489, 0.0594], ["O", 0.728, 0.1791, 0.6683], ["Zn", 0.8421, 0.4989, 0.0693]]}, "run_times": ["r²SCAN and HSE06 on the channel's crystal in our DFT code (8 atoms): 8 s on 16 vCPUs (Intel Xeon).", "melt, quench and vibrations of the glass with PET-MAD, 6 runs (134 atoms): 1,525 to 3,620 s each on 4 vCPUs (AMD EPYC, Intel Xeon).", "r²SCAN relaxation of the glass in our DFT code, 6 runs (134 atoms): 184 to 1,358 s each on 16 vCPUs (Intel Xeon).", "levels of the glass in our DFT code, once with HSE06 and twice with dielectric-dependent PBE0, 6 runs (134 atoms): 688 to 2,129 s each on 16 vCPUs (Intel Xeon).", "melt and quench of the insulator on the channel with PET-MAD, 10 runs (304 atoms): 713 to 1,803 s each on 16 vCPUs (AMD EPYC, Intel Xeon).", "r²SCAN relaxation of the stack in our DFT code, 10 runs (400 atoms): 413 to 1,052 s each on 16 vCPUs (AMD EPYC, Intel Xeon)."]}